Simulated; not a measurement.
{"what": "The passage of one Sr atom through graphene with a 21.8° tilt boundary of pentagons and heptagons.", "series": ["Metals through graphene with a 21.8° tilt boundary of pentagons and heptagons (the metal changes)", "Sr through openings in graphene (the opening changes)"], "method": "Plane-wave PAW DFT in our DFT code, with a smooth cutoff about 390 eV, Gaussian smearing of 0.05 eV, a dipole correction and a search for lower electronic states at each minimum and top. Structures, and every value that names no other method, are from r²SCAN+rVV10 on a shifted 2×2 k-mesh, at its own lattice constant. The values of HSE06+rVV10, rev-vdW-DF2, RPBE are single points at those structures, and not their own minima or saddles. HSE06's rVV10 has our DFT code's own fitted damping. RPBE has no dispersion. Each value under energies includes the change that r²SCAN+rVV10 gave on a shifted 4×4 k-mesh. The periodic cell is neutral, with one guest, and the sheet free-standing, with no substrate, metal film or field. Energies are static, with no zero-point or thermal terms, and with collinear spin and no spin–orbit coupling.", "search": "The learned potential PET-MAD-S 1.6 proposed the structures: it dropped the atom on up to ten spots of each face (or of one, where they're alike) and put it at 16 random places in the sheet, all within 2.3 Å of the defect's middle, and relaxed 13 ways through, of which 1 had its minima relaxed in DFT. The minima and tops given here were then relaxed in r²SCAN+rVV10, with every atom free and the cell fixed, the tops by a climbing elastic band. The atom was also dropped into the widest channel in r²SCAN+rVV10 itself. The path is the lowest over all those hops, which may be joined through copies by symmetry. Hops that looked far lower than the highest weren't climbed. No path was tried on which the atom stays behind in place of one of the sheet's, so a lower route may exist. The landings and the path were chosen on the coarser k-mesh. In choosing the deepest minimum, one more within 0.15 eV of the lowest was also compared on the finer one.", "lab_check": "The barriers are unchecked, as we found no measured one for a metal's passage through a known opening. Against related measurements, mostly on supported sheets or bulk crystals, r²SCAN+rVV10 missed two of our marks. Taking a top under the free atom's energy plus 0.3 eV as passable, it gave 4 of 5 reported outcomes (3 of them inferred with DFT's help), but not the only one that was blocked, Au at bilayer silica. For K on graphene it gave a binding 46% (0.46 eV) stronger, and a height just over 7% lower, than those on graphite, against marks of 25% and 7%. It met our marks on 6 bond lengths in graphene's holes (1.2% off on average; 4 are EXAFS fits of N-doped carbon powders) and on adatoms' sites and magnetism (5 of 6 right, but not Co's site).", "known_errors": "The search can miss a lower path or minimum. A second one, with other random starts and twice the effort, moved 5 of 58 random cases' barriers by over 0.1 eV: one down by 0.4 eV (53%), and four up by 8 to 14%. Another learned potential led DFT to a barrier over 0.1 eV lower in 2 of 27 (by 4 to 5%), and to such a deeper minimum in 1 of 28 (by 7% of its binding). Cells about twice as large moved 10 barriers by 0.05 eV on average (1.5% of their mean, but 45% of the smallest), and their binding energies by up to 7%, though the cases that depend most on the k-mesh weren't among them. In 4 cases VASP, on the same structures, differed by up to 0.02 eV in the barrier (at most 8%) and up to 0.13 eV in the binding energy (29% of that one).", "definitions": "A minimum counts if the guest has pulled none of the sheet's atoms from its place and lies within 3.1 Å of the defect's axis, or else only where no other was found. A landing is the lowest such one that an atom dropped from that side relaxed into, which can lie within the sheet, or at which the proposed paths stopped at over 0.5 Å from the middle on that side, if the way from there has the same top. A barrier is the path's top over that landing, so it leaves out the energy to get away again afterwards. The binding energy is the free atom's and the empty sheet's, less that of the deepest minimum that counts, which needn't lie on the path. A height is over the sheet's middle plane, as that lies about the atom. The solid metal is fcc Sr.", "empty_sheet": {"cell": "C96", "unstrained_lattice_constant_A": 2.455, "faces_are_alike": true, "widest_straight_channel_radius_to_the_nuclei_A": 1.54, "buckling_A": 0.11, "cell_moment_muB": {"r²SCAN+rVV10": 0.0, "HSE06+rVV10": 0.0, "rev-vdW-DF2": 0.0, "RPBE": 0.0}, "work_function_of_the_upper_face_eV": 4.41, "about": "The cell holds two opposed boundaries, 9.7 Å apart, and its sides were relaxed before the guest came."}, "free_atom_moment_muB": {"r²SCAN+rVV10": 0.0, "HSE06+rVV10": 0.0, "rev-vdW-DF2": 0.0, "RPBE": 0.0}, "energies": {"barrier_from_above_eV": {"r²SCAN+rVV10": 11.81, "HSE06+rVV10": 12.4, "rev-vdW-DF2": 11.04, "RPBE": 10.75}, "binding_energy_eV": {"r²SCAN+rVV10": 2.1, "HSE06+rVV10": 1.91, "rev-vdW-DF2": 1.6, "RPBE": 1.04}, "top_over_the_free_atom_eV": {"r²SCAN+rVV10": 9.71, "HSE06+rVV10": 10.49, "rev-vdW-DF2": 9.44, "RPBE": 9.71}, "deepest_minimum_over_the_solid_metal_eV": {"r²SCAN+rVV10": -0.12}, "top_over_the_solid_metal_eV": {"r²SCAN+rVV10": 11.69}, "deepest_minimum_over_an_adatom_on_the_perfect_sheet_eV": {"r²SCAN+rVV10": -0.84, "HSE06+rVV10": -0.9, "rev-vdW-DF2": -0.67, "RPBE": -0.68}, "top_over_an_adatom_on_the_perfect_sheet_eV": {"r²SCAN+rVV10": 10.97, "HSE06+rVV10": 11.5, "rev-vdW-DF2": 10.37, "RPBE": 10.07}}, "agreement": {"barrier_from_above": "The 4 functionals span 1.65 eV (14% of r²SCAN+rVV10's value), and agree on the sign.", "binding_energy": "The 4 functionals span 1.06 eV (50% of r²SCAN+rVV10's value), and agree on the sign.", "top_over_the_free_atom": "The 4 functionals span 1.05 eV (11% of r²SCAN+rVV10's value), and agree on the sign."}, "rates": {"about": "log₁₀ of the passages a second of an atom at the upper landing, by Arrhenius's law with an assumed, and not calculated, attempt frequency of 10¹³ per second. It leaves out getting away on the far side, and the atom's leaving by easier ways.", "at_100_C": {"r²SCAN+rVV10": -146.5, "HSE06+rVV10": -154.5, "rev-vdW-DF2": -136.1, "RPBE": -132.2, "spread_in_decades": 22.3}, "at_400_C": {"r²SCAN+rVV10": -75.4, "HSE06+rVV10": -79.8, "rev-vdW-DF2": -69.7, "RPBE": -67.5, "spread_in_decades": 12.4}}, "landing_from_above": {"height_A": 2.06, "nearest_neighbours_A": {"C": [2.6, 2.6, 2.66, 2.71, 2.71, 2.72, 2.72]}, "guest_hirshfeld_moment_muB": 0.0, "guest_bader_charge_e": 1.52, "largest_move_of_a_sheet_atom_A": 0.3, "cell_moment_muB": {"r²SCAN+rVV10": 0.0, "HSE06+rVV10": 0.0, "rev-vdW-DF2": 0.0, "RPBE": 0.0}, "work_function_of_the_upper_face_eV": 3.0}, "top_of_the_path": {"height_A": 0.06, "nearest_neighbours_A": {"C": [2.04, 2.04, 2.35, 2.37, 2.42, 2.45, 2.48, 2.6, 2.66, 2.67, 2.76]}, "guest_hirshfeld_moment_muB": 0.0, "guest_bader_charge_e": 1.36, "sheet_bonds_opened": ["C–C from 1.49 to 4.04 Å"], "largest_move_of_a_sheet_atom_A": 1.81, "cell_moment_muB": {"r²SCAN+rVV10": 0.0, "HSE06+rVV10": 0.0, "rev-vdW-DF2": 0.0, "RPBE": 0.0}, "work_function_of_the_upper_face_eV": 4.43, "energy_of_bending_the_sheet_alone_eV": 10.86}, "path": {"about": "From above to below, in r²SCAN+rVV10, without the finer mesh. Energies count from the landing from above, and the images' include the smearing's entropy.", "steps": [{"minimum_eV": 0.0, "height_A": 2.06, "nearest_neighbours_A": {"C": [2.6, 2.6, 2.66, 2.71, 2.71, 2.72, 2.72]}}, {"hop": "climbed", "top_eV": 11.88, "images_height_A": [2.06, 2.08, 2.28, 2.06, 0.06, -1.97, -2.21, -2.07, -2.06], "images_eV": [0.0, 0.09, 0.83, 5.12, 11.93, 5.5, 1.06, 0.11, 0.0], "images_cell_moment_muB": [0, 0, 0, 0, 0, 0, 0, 0, 0]}, {"minimum_eV": 0.0, "height_A": -2.06, "nearest_neighbours_A": {"C": [2.6, 2.6, 2.66, 2.71, 2.71, 2.72, 2.72]}}], "crosses_this_far_from_the_axis_A": 1.1}, "structures": {"about": "Cartesian positions in Å, from r²SCAN+rVV10, of the guest and of 24 of the sheet's atoms about its way.", "cell": [[13.051, 0.0, 0.0], [0.0, 19.346, 0.0], [0.0, 0.0, 14.0]], "empty": ["C -2.78 1.10 0.05", "C -1.43 0.72 0.05", "C 0.95 1.38 0.04", "C -0.44 1.71 0.04", "C 1.84 2.52 0.03", "C 1.38 3.87 0.01", "C -0.92 3.08 0.02", "C 3.74 -1.10 0.05", "C 3.26 2.38 0.04", "C 3.26 -2.38 0.04", "C -2.31 -3.41 0.02", "C 2.89 0.00 0.06", "C 1.50 0.00 0.05", "C 3.74 1.10 0.05", "C 1.84 -2.52 0.03", "C -0.44 -1.71 0.04", "C 0.95 -1.38 0.04", "C -0.92 -3.08 0.02", "C 0.00 -4.16 0.01", "C 1.38 -3.87 0.01", "C -1.43 -0.72 0.05", "C -3.64 0.00 0.06", "C -2.78 -1.10 0.05", "C -3.27 -2.38 0.04"], "landing_from_above": ["Sr -0.16 0.00 1.90", "C -2.80 1.11 -0.17", "C -1.44 0.72 -0.24", "C 0.95 1.40 -0.14", "C -0.45 1.73 -0.18", "C 1.85 2.54 -0.07", "C 1.39 3.87 -0.04", "C -0.92 3.09 -0.10", "C 3.75 -1.11 -0.09", "C 3.26 2.39 -0.06", "C 3.26 -2.39 -0.07", "C -2.32 -3.42 -0.08", "C 2.90 0.00 -0.11", "C 1.51 0.00 -0.17", "C 3.75 1.11 -0.08", "C 1.85 -2.54 -0.08", "C -0.45 -1.73 -0.19", "C 0.95 -1.39 -0.14", "C -0.92 -3.09 -0.10", "C 0.00 -4.17 -0.05", "C 1.39 -3.87 -0.04", "C -1.44 -0.72 -0.25", "C -3.65 0.00 -0.16", "C -2.80 -1.11 -0.18", "C -3.28 -2.38 -0.11"], "top_of_the_path": ["Sr 0.99 -0.56 0.18", "C -2.69 1.05 0.17", "C -1.31 0.66 0.11", "C 1.04 1.64 1.19", "C -0.35 1.72 0.61", "C 1.94 2.71 1.00", "C 1.45 3.97 0.66", "C -0.86 3.09 0.53", "C 3.59 -1.05 0.48", "C 3.37 2.45 1.01", "C 3.11 -2.30 -0.18", "C -2.43 -3.46 -0.66", "C 3.00 0.08 1.22", "C 1.71 0.49 1.77", "C 3.88 1.16 1.08", "C 1.81 -2.63 -0.82", "C -0.58 -1.87 -1.01", "C 0.79 -1.79 -1.43", "C -1.06 -3.20 -0.89", "C -0.07 -4.25 -0.84", "C 1.35 -3.97 -0.77", "C -1.41 -0.79 -0.44", "C -3.59 -0.02 -0.05", "C -2.79 -1.11 -0.38", "C -3.33 -2.37 -0.51"]}, "run_times": ["relaxation with r²SCAN+rVV10 in our DFT code (2 atoms): 4 s on 8 vCPUs (AMD EPYC).", "starting structures, relaxed by the learned potential PET-MAD-S 1.6 (96 atoms): 95 s on 4 vCPUs (AMD EPYC).", "relaxation with r²SCAN+rVV10 in our DFT code (96 atoms): 37 s on 16 vCPUs (AMD EPYC).", "r²SCAN+rVV10 relaxations in our DFT code, with searches for lower electronic states, 6 runs (96 to 97 atoms): 43 to 426 s each on 16 vCPUs (AMD EPYC, Intel Xeon).", "a search for resting places and paths, by the learned potential PET-MAD-S 1.6 (97 atoms): 878 s on 8 vCPUs (Intel Xeon).", "r²SCAN+rVV10 climbing elastic band in our DFT code, with a search for lower electronic states at its top (97 atoms): 522 s on 16 vCPUs (AMD EPYC).", "single points in our DFT code, with searches for lower electronic states, by r²SCAN+rVV10, rev-vdW-DF2, RPBE, 5 runs (1 to 97 atoms): 44 to 643 s each on 16 vCPUs (AMD EPYC, AMD EPYC 9755).", "HSE06+rVV10 single point in our DFT code, started from r²SCAN+rVV10's, with searches for lower electronic states, 4 runs (1 to 97 atoms): 22 to 28 s each on one H200.", "single points in our DFT code, with searches for lower electronic states, by r²SCAN+rVV10 (96 atoms): 687 s on 16 vCPUs (Intel Xeon).", "r²SCAN+rVV10 relaxation of the solid metal in our DFT code (1 atoms): 102 s on 8 vCPUs (AMD EPYC)."]}